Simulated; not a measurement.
{"series": "F, at the dangling bond that H113 leaves in a stack of SiO₂ on Si(001) (model 3), and in stacks of the same bonding, by the stack's biaxial strain", "what_changes": "the stack's biaxial strain", "about": "These values are gathered from the members' own records, and the series may have further members that aren't given here. A pair of members is compared in the methods that have both. The methods disagree on it if two put it in opposite orders, each by more than any stated margin, and it's otherwise too close to tell if one is within that margin. Signs are counted likewise. A percentage is null where the mean size is within the margin. Agreement between methods doesn't show that they're right.", "quantities": [{"quantity": "the binding energy against the free atoms or radicals, in eV, with the Fermi level at mid-gap in the material that each member names", "methods_and_checks": [{"for": ["0%: a dangling bond on Si, backed by three O, with Si"], "about": "Plane-wave PAW DFT, with waves that fade out about a cutoff of 510 eV and end at 561, the one k-point (¼, ¼, ¼) and 0.01 eV of Gaussian smearing. The meta-GGA r²SCAN and the screened hybrid HSE06 each relaxed all the atoms, at a fixed lattice. The learned potential PET-MAD proposed the forms. Each defect is in its lowest held charge, and a group such as OH is whole unless a note says otherwise. A layer's band edges are calculated apart, in the same functional on a k-mesh, and lined up by the potential at its inner atoms. They are the bulk material's, and lack a thin layer's confinement, though a monolayer's are those of the lone sheet. A crystal's have r²SCAN's shift from spin–orbit coupling, which nothing else has, and a glass's lie in the tails of its bands. Against 10 measured activation energies of H₂'s reaction with dangling bonds and of the H's loss, with zero-point terms, HSE06 was 0.35 eV off on average (16% of their size). That missed our marks, but beat predicting no change between like cases. The others' mean misses were: HISS 0.36 eV (17%), r²SCAN 0.39 eV (18%). At the Si and Ge of a channel, its barriers counted from H₂ in the gas were on average 0.33 eV too low (21%), and its energies to free an H atom 0.48 eV too high (18%). Some of the measured barriers count from H₂ dissolved in the oxide, which could move that first error by 0.1 eV (6%) either way. Those are all in Si, SiGe, SiC or SiO₂, and no other material's, passivant's or step's energy was checked. r²SCAN's anharmonic X–H stretches were on average 2.6% from 12 measured ones, some of them on free surfaces. That failed our check, as it did no better between like cases than predicting no change. Against 10 measured levels of dangling bonds at Si and SiC under SiO₂, HSE06 was 0.58 eV off on average (28% of the gap). That failed our check, as it did no better between like cases than predicting no change. On Si its +1/0 levels were on average 0.31 eV too low (28%), and its 0/−1 levels 0.13 eV too high (12%). On SiC those of a C adatom over a second-layer C, which may not be the measured centre, were 2.01 eV too high (62%). Against 46 measured levels of main-group defects in bulk crystals, placed in the middle of such stacks' channels, HSE06 gave a value for 43, and was 0.13 eV off on average (7% of the gap). That missed our marks, but beat predicting no change between like cases. Against 24 measured levels of transition metals placed likewise, HSE06 was 0.18 eV off on average (13% of the gap). That passed our check. Against 9 measured levels in insulators, which are less surely assigned, HSE06 gave a value for 7, and was 0.54 eV off on average (8% of the insulator's calculated gap), mostly too low. That missed our marks, but beat predicting no change between like cases. Against 36 measured valence offsets at insulators, HSE06 was 0.73 eV off on average (36% of their size), mostly too low. That missed our marks, but beat predicting no change between like cases. HSE06's isotropic hyperfine couplings were a median of 22% from 9 measured ones. That missed our marks, but beat predicting no change between like cases. For SiO₂ on Si(001) (model 3), the HSE06 barrier for holes from Si into amorphous SiO₂, as a mean over its interfaces, is 0.69 eV (15%) under the median of 4 laboratories' measurements. For SiO₂ on Si(001) (model 3), the HSE06 barrier for electrons from the valence edge of Si into amorphous SiO₂, as a mean over its interfaces, is 0.55 eV (13%) under the median of 2 laboratories' measurements. On SiO₂ on Si(001) (model 3): The disorder of so small a cell leaves a built-in field of about 0.5 V/nm in the film, in HSE06, which shifts its levels with depth."}, {"for": ["+1.5%: a dangling bond on Si, backed by three O, with Si"], "about": "Plane-wave PAW DFT, with waves that fade out about a cutoff of 510 eV and end at 561, the one k-point (¼, ¼, ¼) and 0.01 eV of Gaussian smearing. The meta-GGA r²SCAN and the screened hybrid HSE06 each relaxed all the atoms, at a fixed lattice. The learned potential PET-MAD proposed the forms. Each defect is in its lowest held charge, and a group such as OH is whole unless a note says otherwise. A layer's band edges are calculated apart, in the same functional on a k-mesh, and lined up by the potential at its inner atoms. They are the bulk material's, and lack a thin layer's confinement, though a monolayer's are those of the lone sheet. A crystal's have r²SCAN's shift from spin–orbit coupling, which nothing else has, and a glass's lie in the tails of its bands. Against 10 measured activation energies of H₂'s reaction with dangling bonds and of the H's loss, with zero-point terms, HSE06 was 0.35 eV off on average (16% of their size). That missed our marks, but beat predicting no change between like cases. The others' mean misses were: HISS 0.36 eV (17%), r²SCAN 0.39 eV (18%). At the Si and Ge of a channel, its barriers counted from H₂ in the gas were on average 0.33 eV too low (21%), and its energies to free an H atom 0.48 eV too high (18%). Some of the measured barriers count from H₂ dissolved in the oxide, which could move that first error by 0.1 eV (6%) either way. Those are all in Si, SiGe, SiC or SiO₂, and no other material's, passivant's or step's energy was checked. r²SCAN's anharmonic X–H stretches were on average 2.6% from 12 measured ones, some of them on free surfaces. That failed our check, as it did no better between like cases than predicting no change. Against 10 measured levels of dangling bonds at Si and SiC under SiO₂, HSE06 was 0.58 eV off on average (28% of the gap). That failed our check, as it did no better between like cases than predicting no change. On Si its +1/0 levels were on average 0.31 eV too low (28%), and its 0/−1 levels 0.13 eV too high (12%). On SiC those of a C adatom over a second-layer C, which may not be the measured centre, were 2.01 eV too high (62%). Against 46 measured levels of main-group defects in bulk crystals, placed in the middle of such stacks' channels, HSE06 gave a value for 43, and was 0.13 eV off on average (7% of the gap). That missed our marks, but beat predicting no change between like cases. Against 24 measured levels of transition metals placed likewise, HSE06 was 0.18 eV off on average (13% of the gap). That passed our check. Against 9 measured levels in insulators, which are less surely assigned, HSE06 gave a value for 7, and was 0.54 eV off on average (8% of the insulator's calculated gap), mostly too low. That missed our marks, but beat predicting no change between like cases. Against 36 measured valence offsets at insulators, HSE06 was 0.73 eV off on average (36% of their size), mostly too low. That missed our marks, but beat predicting no change between like cases. HSE06's isotropic hyperfine couplings were a median of 22% from 9 measured ones. That missed our marks, but beat predicting no change between like cases. On SiO₂ on stretched Si(001): The disorder of so small a cell leaves a built-in field of about 0.5 V/nm in the film, in HSE06, which shifts its levels with depth."}], "members": [{"member": "0%: a dangling bond on Si, backed by three O, with Si", "note": "The stack was built round an H atom at this site, so a larger passivant may have less room than one that was there as the insulator grew. Bare: In r²SCAN the search found a lower electronic state for charge −1, whose energy is given without a relaxation of its own. Bare: In charge 0 the atoms ended in different forms in HSE06 and r²SCAN, so part of their difference is one of structure.", "HSE06": 6.94, "HISS": 7.09, "r²SCAN": 7.04}, {"member": "+1.5%: a dangling bond on Si, backed by three O, with Si", "note": "The stack was built round an H atom at this site, so a larger passivant may have less room than one that was there as the insulator grew. Bare: In r²SCAN the search found a lower electronic state for charge −1, whose energy is given without a relaxation of its own.", "HSE06": 6.93, "HISS": 7.08, "r²SCAN": 7.04}], "agreement": {"margin": 0.05, "all methods": {"on_each_member's_sign": {"agree": 2, "disagree": 0}, "on_each_pair's_order": {"agree": 0, "disagree": 0, "too_close_to_tell": 1}}, "HISS against HSE06": {"on_each_member's_sign": {"agree": 2, "disagree": 0}, "on_each_pair's_order": {"agree": 0, "disagree": 0, "too_close_to_tell": 1}, "mean_difference": 0.15, "mean_absolute_difference_as_percent_of_the_mean_size": 2.2, "mean_absolute_difference_in_changes_between_members_as_percent_of_their_mean_size": null}, "r²SCAN against HSE06": {"on_each_member's_sign": {"agree": 2, "disagree": 0}, "on_each_pair's_order": {"agree": 0, "disagree": 0, "too_close_to_tell": 1}, "mean_difference": 0.105, "mean_absolute_difference_as_percent_of_the_mean_size": 1.5, "mean_absolute_difference_in_changes_between_members_as_percent_of_their_mean_size": null}}}, {"quantity": "the energy that passivation takes up, in eV, with atoms exchanged with their elements and the Fermi level at mid-gap in the material that each member names", "methods_and_checks": [{"for": ["0%: a dangling bond on Si, backed by three O, with Si"], "about": "Plane-wave PAW DFT, with waves that fade out about a cutoff of 510 eV and end at 561, the one k-point (¼, ¼, ¼) and 0.01 eV of Gaussian smearing. The meta-GGA r²SCAN and the screened hybrid HSE06 each relaxed all the atoms, at a fixed lattice. The learned potential PET-MAD proposed the forms. Each defect is in its lowest held charge, and a group such as OH is whole unless a note says otherwise. A layer's band edges are calculated apart, in the same functional on a k-mesh, and lined up by the potential at its inner atoms. They are the bulk material's, and lack a thin layer's confinement, though a monolayer's are those of the lone sheet. A crystal's have r²SCAN's shift from spin–orbit coupling, which nothing else has, and a glass's lie in the tails of its bands. Against 10 measured activation energies of H₂'s reaction with dangling bonds and of the H's loss, with zero-point terms, HSE06 was 0.35 eV off on average (16% of their size). That missed our marks, but beat predicting no change between like cases. The others' mean misses were: HISS 0.36 eV (17%), r²SCAN 0.39 eV (18%). At the Si and Ge of a channel, its barriers counted from H₂ in the gas were on average 0.33 eV too low (21%), and its energies to free an H atom 0.48 eV too high (18%). Some of the measured barriers count from H₂ dissolved in the oxide, which could move that first error by 0.1 eV (6%) either way. Those are all in Si, SiGe, SiC or SiO₂, and no other material's, passivant's or step's energy was checked. r²SCAN's anharmonic X–H stretches were on average 2.6% from 12 measured ones, some of them on free surfaces. That failed our check, as it did no better between like cases than predicting no change. Against 10 measured levels of dangling bonds at Si and SiC under SiO₂, HSE06 was 0.58 eV off on average (28% of the gap). That failed our check, as it did no better between like cases than predicting no change. On Si its +1/0 levels were on average 0.31 eV too low (28%), and its 0/−1 levels 0.13 eV too high (12%). On SiC those of a C adatom over a second-layer C, which may not be the measured centre, were 2.01 eV too high (62%). Against 46 measured levels of main-group defects in bulk crystals, placed in the middle of such stacks' channels, HSE06 gave a value for 43, and was 0.13 eV off on average (7% of the gap). That missed our marks, but beat predicting no change between like cases. Against 24 measured levels of transition metals placed likewise, HSE06 was 0.18 eV off on average (13% of the gap). That passed our check. Against 9 measured levels in insulators, which are less surely assigned, HSE06 gave a value for 7, and was 0.54 eV off on average (8% of the insulator's calculated gap), mostly too low. That missed our marks, but beat predicting no change between like cases. Against 36 measured valence offsets at insulators, HSE06 was 0.73 eV off on average (36% of their size), mostly too low. That missed our marks, but beat predicting no change between like cases. HSE06's isotropic hyperfine couplings were a median of 22% from 9 measured ones. That missed our marks, but beat predicting no change between like cases. For SiO₂ on Si(001) (model 3), the HSE06 barrier for holes from Si into amorphous SiO₂, as a mean over its interfaces, is 0.69 eV (15%) under the median of 4 laboratories' measurements. For SiO₂ on Si(001) (model 3), the HSE06 barrier for electrons from the valence edge of Si into amorphous SiO₂, as a mean over its interfaces, is 0.55 eV (13%) under the median of 2 laboratories' measurements. On SiO₂ on Si(001) (model 3): The disorder of so small a cell leaves a built-in field of about 0.5 V/nm in the film, in HSE06, which shifts its levels with depth."}, {"for": ["+1.5%: a dangling bond on Si, backed by three O, with Si"], "about": "Plane-wave PAW DFT, with waves that fade out about a cutoff of 510 eV and end at 561, the one k-point (¼, ¼, ¼) and 0.01 eV of Gaussian smearing. The meta-GGA r²SCAN and the screened hybrid HSE06 each relaxed all the atoms, at a fixed lattice. The learned potential PET-MAD proposed the forms. Each defect is in its lowest held charge, and a group such as OH is whole unless a note says otherwise. A layer's band edges are calculated apart, in the same functional on a k-mesh, and lined up by the potential at its inner atoms. They are the bulk material's, and lack a thin layer's confinement, though a monolayer's are those of the lone sheet. A crystal's have r²SCAN's shift from spin–orbit coupling, which nothing else has, and a glass's lie in the tails of its bands. Against 10 measured activation energies of H₂'s reaction with dangling bonds and of the H's loss, with zero-point terms, HSE06 was 0.35 eV off on average (16% of their size). That missed our marks, but beat predicting no change between like cases. The others' mean misses were: HISS 0.36 eV (17%), r²SCAN 0.39 eV (18%). At the Si and Ge of a channel, its barriers counted from H₂ in the gas were on average 0.33 eV too low (21%), and its energies to free an H atom 0.48 eV too high (18%). Some of the measured barriers count from H₂ dissolved in the oxide, which could move that first error by 0.1 eV (6%) either way. Those are all in Si, SiGe, SiC or SiO₂, and no other material's, passivant's or step's energy was checked. r²SCAN's anharmonic X–H stretches were on average 2.6% from 12 measured ones, some of them on free surfaces. That failed our check, as it did no better between like cases than predicting no change. Against 10 measured levels of dangling bonds at Si and SiC under SiO₂, HSE06 was 0.58 eV off on average (28% of the gap). That failed our check, as it did no better between like cases than predicting no change. On Si its +1/0 levels were on average 0.31 eV too low (28%), and its 0/−1 levels 0.13 eV too high (12%). On SiC those of a C adatom over a second-layer C, which may not be the measured centre, were 2.01 eV too high (62%). Against 46 measured levels of main-group defects in bulk crystals, placed in the middle of such stacks' channels, HSE06 gave a value for 43, and was 0.13 eV off on average (7% of the gap). That missed our marks, but beat predicting no change between like cases. Against 24 measured levels of transition metals placed likewise, HSE06 was 0.18 eV off on average (13% of the gap). That passed our check. Against 9 measured levels in insulators, which are less surely assigned, HSE06 gave a value for 7, and was 0.54 eV off on average (8% of the insulator's calculated gap), mostly too low. That missed our marks, but beat predicting no change between like cases. Against 36 measured valence offsets at insulators, HSE06 was 0.73 eV off on average (36% of their size), mostly too low. That missed our marks, but beat predicting no change between like cases. HSE06's isotropic hyperfine couplings were a median of 22% from 9 measured ones. That missed our marks, but beat predicting no change between like cases. On SiO₂ on stretched Si(001): The disorder of so small a cell leaves a built-in field of about 0.5 V/nm in the film, in HSE06, which shifts its levels with depth."}], "members": [{"member": "0%: a dangling bond on Si, backed by three O, with Si", "note": "The stack was built round an H atom at this site, so a larger passivant may have less room than one that was there as the insulator grew. Bare: In r²SCAN the search found a lower electronic state for charge −1, whose energy is given without a relaxation of its own. Bare: In charge 0 the atoms ended in different forms in HSE06 and r²SCAN, so part of their difference is one of structure.", "HSE06": -6.16, "HISS": -6.44, "r²SCAN": -6.18}, {"member": "+1.5%: a dangling bond on Si, backed by three O, with Si", "note": "The stack was built round an H atom at this site, so a larger passivant may have less room than one that was there as the insulator grew. Bare: In r²SCAN the search found a lower electronic state for charge −1, whose energy is given without a relaxation of its own.", "HSE06": -6.16, "HISS": -6.44, "r²SCAN": -6.19}], "agreement": {"margin": 0.05, "all methods": {"on_each_member's_sign": {"agree": 2, "disagree": 0}, "on_each_pair's_order": {"agree": 0, "disagree": 0, "too_close_to_tell": 1}}, "HISS against HSE06": {"on_each_member's_sign": {"agree": 2, "disagree": 0}, "on_each_pair's_order": {"agree": 0, "disagree": 0, "too_close_to_tell": 1}, "mean_difference": -0.28, "mean_absolute_difference_as_percent_of_the_mean_size": 4.5, "mean_absolute_difference_in_changes_between_members_as_percent_of_their_mean_size": null}, "r²SCAN against HSE06": {"on_each_member's_sign": {"agree": 2, "disagree": 0}, "on_each_pair's_order": {"agree": 0, "disagree": 0, "too_close_to_tell": 1}, "mean_difference": -0.025, "mean_absolute_difference_as_percent_of_the_mean_size": 0.4, "mean_absolute_difference_in_changes_between_members_as_percent_of_their_mean_size": null}}}]}